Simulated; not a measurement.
{"formula": "NaH2PO4·2H2O", "space_group": "P2_12_12_1", "property": "refractive index and optical absorption", "method": {"name": "r²SCAN by independent particles, moved to HSE06's gap, without excitons, local fields, phonons or spin–orbit coupling", "program": "dft", "known_error": "In our tests on 54 crystals with direct gaps over 1.2 eV, it missed the refractive index measured below the gap by 3% on average, while Abbe numbers were about a quarter too high, and absorption near the edge was often only half the measured."}, "notes": ["The onsets share the error of HSE06's gap. In our tests on 19 crystals other than halides to which it gave over 6 eV, HSE06 missed the measured gap, mostly an edge of absorption, by 0.65 eV on average, and was usually too narrow.", "The remaining notes are on the crystal's structure and ground state.", "The gap in r²SCAN is typically 20 to 30% too narrow, by our tests."], "values": {"refractive_index_at_long_wavelengths": 1.47, "electronic_permittivity": 2.16, "refractive_index_at_589_nm": 1.48, "refractive_index_at_589_nm_by_polarisation": {"along a": 1.46, "along b": 1.48, "along c": 1.5}, "birefringence_at_long_wavelengths": 0.044, "birefringence_at_589_nm": 0.045, "abbe_number": 86, "onset_of_direct_absorption_at_1_per_μm_eV": 7.9, "onset_above_band_gap_eV": 0.66, "onset_of_direct_absorption_at_10_per_μm_eV": 8.97, "direct_absorption_at_589_nm_per_μm": 0, "efficiency_of_an_ideal_solar_cell_0.5_μm_thick_by_direct_absorption_percent": 0.0}, "measured": ["Measured: refractive index 1.4629 (orthorhombic, single listed value).", "Measured: refractive index 1.4629 (single value).", "Measured: refractive index 1.4629 (at 589 nm)."], "structure": {"cell": {"a": 6.548, "b": 7.183, "c": 11.259}, "sites": [["Na", "4a", 0.2175, 0.1091, 0.4216], ["H", "4a", 0.0143, 0.4347, 0.3766], ["H", "4a", 0.0159, 0.0959, 0.6518], ["H", "4a", 0.0936, 0.4713, 0.5039], ["H", "4a", 0.1244, 0.6495, 0.2556], ["H", "4a", 0.1427, 0.4709, 0.1802], ["H", "4a", 0.2252, 0.2654, 0.9669], ["P", "4a", 0.0419, 0.7839, 0.6517], ["O", "4a", 0.0236, 0.3785, 0.4554], ["O", "4a", 0.0452, 0.5453, 0.2264], ["O", "4a", 0.0528, 0.7741, 0.7847], ["O", "4a", 0.0687, 0.9872, 0.6022], ["O", "4a", 0.1823, 0.2204, 0.8846], ["O", "4a", 0.1977, 0.6653, 0.5861]], "relaxed_in": "r²SCAN", "starting_structure": "a measured one from the Crystallography Open Database"}, "ground_state": {"method": "r²SCAN", "program": "dft", "energy_above_hull_meV_per_atom": 0, "magnetic_order": "none"}, "notes_on_the_results": {"notes": ["Every transition is moved up by 1.22 eV, which makes the least direct gap 7.24 eV, as in HSE06. That is also its band gap.", "The transition across r²SCAN's least direct gap, at Γ, is weak: its Kane energy 2|p|²/m is 0.08 eV, as a mean over polarisations (0.00 along a, 0.24 along b and 0.00 along c). The first transition at that point whose mean Kane energy is 1 eV or more lies 1.01 eV higher.", "Direct absorption that is under 1 per μm, but can still matter in a thick piece, begins at the least direct gap of 7.24 eV.", "Some polarisation reaches 1 per μm at 7.77 eV, and at 7.96 eV all of them do, a spread of 0.19 eV. By axis, it is first reached at 7.94 eV along a, 7.96 eV along b and 7.77 eV along c.", "Up to 14 eV, the mean ε₂, smoothed, has a peak of 2.2 at 12.1 eV."]}, "run_times": {"this_property": ["HSE06 single point with band energies (56 atoms, 12 k-points, bands at 6 k-points): 57 s on 16 vCPUs (AMD EPYC).", "r²SCAN single point with independent-particle optics, 2 runs (56 atoms, 36 k-points): 25 s (1 k-point for the optics, 96 empty bands) and 4.4 min (139 empty bands) on 16 vCPUs (AMD EPYC).", "Together these used 92 vCPU-minutes."]}}